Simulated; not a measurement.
{"formula": "BaGe(PO4)2", "space_group": "C2/m", "property": "elastic stiffness", "method": {"name": "r²SCAN, from the stresses under strains of about 1% with the atoms relaxed, at 0 K", "program": "dft", "known_error": "In our tests of r²SCAN on semiconductors and insulators without moments, the bulk modulus was typically 6% from the measured one (167 crystals), and the shear modulus 4%, mostly too high (57)."}, "notes": ["The constants are the independent ones, in Voigt's notation, with x along a and y in the plane of a and b.", "The first three moduli are a polycrystal's, as Hill's means of Reuss's and Voigt's bounds, and they give the sound speeds and the Debye temperature. The hydrostatic bulk modulus is a single crystal's, in the limit of zero pressure. The minimum conductivity is Cahill's estimate of what vibrations alone would carry in the same solid fully disordered, at high temperature, and isn't the crystal's.", "An elastically stable crystal can still have unstable vibrations.", "The remaining notes are on the crystal's structure and ground state.", "The gap in r²SCAN is typically 20 to 30% too narrow, by our tests."], "values": {"bulk_modulus_GPa": 81.7, "shear_modulus_GPa": 54.1, "young_modulus_GPa": 133, "poisson_ratio": 0.23, "elastically_stable": true, "elastic_constants_GPa": {"C11": 125, "C12": 68.3, "C13": 26.2, "C22": 270, "C23": 55.5, "C33": 141, "C44": 50.2, "C55": 45.1, "C66": 60.2, "C15": -23.3, "C25": -10.7, "C35": -14.5, "C46": -2.9}, "density_g_per_cm3": 4.24, "hydrostatic_bulk_modulus_GPa": 70.4, "bulk_modulus_bounds_GPa": [70.4, 92.9], "shear_modulus_bounds_GPa": [51.3, 56.8], "universal_anisotropy_index": 0.86, "bulk_over_shear_modulus": 1.51, "young_moduli_along_x_y_z_GPa": [98.4, 219, 126], "linear_compressibilities_along_x_y_z_per_TPa": [7.36, 0.85, 5.99], "longitudinal_sound_speed_km_per_s": 6.02, "transverse_sound_speed_km_per_s": 3.57, "mean_sound_speed_km_per_s": 3.95, "debye_temperature_K": 500, "minimum_lattice_thermal_conductivity_W_per_m_K": 1.3}, "structure": {"cell": {"a": 7.977, "b": 5.092, "c": 7.735, "beta": 95.08}, "sites": [["Ba", "2a", 0, 0, 0], ["Ge", "2c", 0, 0, 0.5], ["P", "4i", 0.3695, 0, 0.696], ["O", "4i", 0.2292, 0, 0.5492], ["O", "4i", 0.3175, 0, 0.8795], ["O", "8j", 0.0188, 0.253, 0.3243]], "relaxed_in": "r²SCAN", "starting_structure": "a measured one from the Crystallography Open Database"}, "ground_state": {"method": "r²SCAN", "program": "dft", "energy_above_hull_meV_per_atom": 0, "magnetic_order": "none"}, "run_times": {"this_property": ["r²SCAN relaxation in a fixed cell for the elastic constants, 9 runs (12 atoms, 128 k-points): from 5 s (2 steps) to 43 s (6 steps) on 16 vCPUs, summing to 4.3 min."]}}